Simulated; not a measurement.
{"formula": "Rb4(O2)3", "space_group": "Fdd2", "property": "magnetic ground state among collinear orders", "method": {"name": "r²SCAN", "program": "dft", "known_error": "On oxides and halides that come out as metals without a U in our tests, it told rightly whether a magnet has a net moment or is an antiferromagnet in 25 of 44, and gave moments to 32 of 38 that have no magnetic order. Its competing phases and elements may have used any of our builds. Put on one zero, their energies agreed within 0.13 meV per atom in nine of ten, but about one magnetic run in fifty ended in another state."}, "notes": ["The formula unit of a net moment is Rb₂O₃.", "The moments are spins alone, and a site's is that within a sphere whose radius is about 0.4 of its atom's shortest bond.", "A label such as O1 counts that element's sites, in the structure's order.", "r²SCAN can give a metal moments that are too large, or that the real one lacks, and can choose the wrong order."], "caution": "Some of these results are doubtful; see the notes after them.", "values": {"magnetic_order": "ferromagnetic", "kind_of_order_is_decided_in_this_method": false, "net_moment_μB_per_formula_unit": 1.0, "magnetisation_T": 0.12, "site_moments_μB": {"O1": 0.22, "O2": 0.21, "O4": 0.22, "O3": 0.25}, "spin_polarisation_at_fermi_level_percent": -100, "whole_band_gap_of_the_insulating_spin_eV": 3.96, "list_of_orders": [{"order": "parallel spins", "energy_meV_per_magnetic_atom": 0}, {"order": "spins opposed in none of the O1–O3 pairs at 3.41 Å, all of the O2–O3 pairs at 3.69 Å and none of the O4–O4 pairs at 3.80 Å", "energy_meV_per_magnetic_atom": 2.1}, {"order": "spins opposed in half of the O1–O3 pairs at 3.41 Å, half of the O2–O3 pairs at 3.69 Å and all of the O4–O4 pairs at 3.80 Å", "energy_meV_per_magnetic_atom": 12.7}]}, "structure": {"cell": {"a": 11.68, "b": 14.328, "c": 9.551}, "sites": [["Rb", "16b", 0.046, 0.1298, 0], ["Rb", "16b", 0.104, 0.3998, 0.8867], ["O", "8a", 0, 0, 0.6168], ["O", "8a", 0, 0, 0.7626], ["O", "16b", 0.0285, 0.2434, 0.2609], ["O", "16b", 0.0927, 0.2167, 0.3749]], "relaxed_in": "r²SCAN", "starting_structure": "a calculated one from the Materials Project"}, "ground_state": {"method": "r²SCAN", "program": "dft", "energy_above_hull_meV_per_atom": 0}, "notes_on_the_results": {"notes": ["By their coarse meshes of k-points, the list's energies can be several meV off.", "The polarisation is averaged over about 0.1 eV, and is negative since it favours the minority spin.", "The crystal's relaxation began in space group I-42d with 20 atoms in the primitive cell, and didn't keep that symmetry.", "The magnetic order is undecided, since the lowest states are too close to rank with confidence. One of them has opposed spins and no net moment, and the values are for another.", "This is the lowest state found from 26 collinear starts. The list's distances and energies, per O, are from rougher runs with fewer k-points, on one structure close to the final one. The list leaves out further states, from +12.7 up.", "Parallel spins gain 14.5 meV per O by a distortion that changes the crystal's symmetry, to which an opposed order led.", "It is a half-metal, with its gap in the majority spin. The crystal's O₂ or O₃ groups have unpaired electrons, which r²SCAN spreads into a band. The superoxides of K, Rb and Cs are really insulators (Kováčik et al., 2012, arXiv:1206.1423), and this crystal may well be one too."]}}